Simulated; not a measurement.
{"formula": "GaAlAs2", "space_group": "P-4m2", "property": "point defect", "of": {"defect": "Al on Ga's site"}, "method": {"name": "HSE06 supercell at one k-point, with the atoms relaxed from where r²SCAN left them after a search in PBEsol, and corrected for its size, with r²SCAN's changes of energy in a larger supercell of 96 atoms", "program": "VASP 6.6.1, with our DFT code for the band gap and the permittivities, and pydefect 0.10.1 for the correction", "known_error": "This sort of defect wasn't checked systematically, but donors' levels deeper than 0.1 eV were 0.3 eV from measured ones on average, and anion vacancies' 0.5 eV; those tests had no larger supercell and no relaxation in the hybrid."}, "notes": ["Charges from +2 to −2 were calculated, in a supercell of 48 atoms whose images lie 10.6 Å apart. There, at one mean-value k-point, away from Γ, VASP relaxed 13 defect structures with PBEsol, and then, with r²SCAN, the best at each charge that the defect held. A relaxation stops, often at its first step in the second functional, once it is predicted to gain under 4 meV more in the first or 8 meV in the second, and that gain is counted. One that runs out of steps may have up to 50 meV left. The size correction (after Kumagai and Oba) uses a static permittivity of 11.7 to 11.8 by axis.", "An electron that might trap itself beside it wasn't sought. Only the nearest neighbours are listed, so longer bonds may be left out.", "The remaining notes are on the crystal's structure and ground state.", "The gap in r²SCAN is typically 20 to 30% too narrow, by our tests."], "caution": "Some of these results are doubtful; see the notes after them.", "structure": {"cell": {"a": 4.013, "c": 5.668}, "sites": [["Ga", "1a", 0, 0, 0], ["Al", "1c", 0.5, 0.5, 0.5], ["As", "2g", 0, 0.5, 0.2507]], "relaxed_in": "r²SCAN", "starting_structure": "an ordered model of a disordered alloy, made by putting other elements into a structure from the Materials Project or the Crystallography Open Database and relaxing it with the learned potential PET-OMat"}, "values": {"host_band_gap_eV": 1.84, "stable_charges": [0], "transition_levels": []}, "ground_state": {"method": "r²SCAN", "program": "our DFT code", "energy_above_hull_meV_per_atom": 4, "magnetic_order": "none"}, "notes_on_the_results": {"notes": ["VASP then relaxed the perfect cell and one of the defect's structures in HSE06, on the same lattice. The perfect cell's atoms hardly moved. The valence-band top is the perfect cell's highest level, moved by r²SCAN's step from its k-point to the true top, and the gap of 1.8 eV is HSE06's by our DFT code.", "With r²SCAN, VASP also relaxed the states that are stable or nearly so in a larger supercell, of 96 atoms whose images lie 13.9 Å apart, and corrected them likewise. That changed their energies by 0.00 eV at 0. HSE06 wasn't run in that cell, and its energies at those charges are given the same changes.", "The defect is neutral at every Fermi level, with no level found in the gap. No positive state was found to be stable in the gap. No negative state was found to be stable in the gap.", "Counting from the valence-band top, the study from r²SCAN's energies, in the same gap, has no level in the gap.", "At a charge of 0, it has 4 As at 2.46 Å, where Ga had 4 As at 2.46 Å.", "The defect's own relaxation in HSE06 gained 0.00 eV at 0.", "Another form of this crystal is 1 meV per atom lower, so this one may be unstable to a distortion that this supercell can't hold."]}, "run_times": {"this_property": ["Our DFT code, r²SCAN single point (4 atoms, 96 k-points): 5 s on 4 vCPUs (AMD EPYC).", "Our DFT code, HSE06 single point with band energies (4 atoms, 245 k-points, bands at 2 k-points): 21 s on 16 vCPUs (AMD EPYC).", "Our DFT code, r²SCAN single point with band energies (4 atoms, 245 k-points, bands at 4 k-points): 5 s on 4 vCPUs (AMD EPYC).", "Our DFT code, r²SCAN DFPT Γ-point phonons, permittivity and Born charges with their ground state (4 atoms, 150 k-points, 968-point k-mesh for the density and further k-points of its own for the field's response): 52 s on 4 vCPUs (AMD EPYC).", "pydefect, finite-size charge corrections, 12 runs: 2 to 3 s each on 4 vCPUs (AMD EPYC), summing to 25 s.", "Its runs, timed or not, include those on the perfect crystal, and the semilocal search for the defect's structures."]}}